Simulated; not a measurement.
{"formula": "WPd5Au4", "space_group": "P4/mmm", "property": "orbital make-up of the electronic states", "method": {"name": "r²SCAN, with Löwdin's projections of the states", "program": "our DFT code", "known_error": "In our tests on 61 crystals, our DFT code and VASP agreed within 0.05 eV on a centre and 1 point on a share nine times in ten, but another choice of orbitals often changes a share by 10 to 60% of itself, and typically moves a centre by 0.1 eV, or by 0.3 for an early metal's d and 0.7 for a metal's p."}, "notes": ["Our DFT code projects the states on free atoms' orbitals, made orthogonal by Löwdin's method, and our own script averages over energy, so counts and shares are approximate.", "A shell's centre is the mean energy of the middle 80% of its filled states, over all its element's atoms, and its marks are the means around their 10% and 90% points. Its count includes its share of the bonds, so a formally empty shell has one too.", "Energies are from the Fermi level, and states are counted down to −12 eV, or −17 for W 5d. A shell may have gaps between its marks, so its centre is a mean and needn't be a level. Weight in a distant band can pull a mark far out, and the centre too.", "Densities of states are of both spins, and are converged to about 5%, except beside narrow peaks and in dips. Those at the Fermi level are averaged over about 0.1 eV, so beside a steep edge they take in its tail.", "The rest of the states lies in shells that aren't named, such as most elements' outer s, or in no orbital, as between the atoms. Most metals' empty p shells aren't projected on, so their neighbours' counts and shares take in part of that weight.", "These states are calculated without spin–orbit coupling, which would split Au 5d and W 5d."], "structure": {"cell": {"a": 2.813, "c": 20.133}, "sites": [["W", "1a", 0, 0, 0], ["Pd", "1d", 0.5, 0.5, 0.5], ["Pd", "2h", 0.5, 0.5, 0.0928], ["Pd", "2h", 0.5, 0.5, 0.2982], ["Au", "2g", 0, 0, 0.1979], ["Au", "2g", 0, 0, 0.3993]], "relaxed_in": "r²SCAN", "starting_structure": "a calculated one from the Alexandria database"}, "values": {"filled_shells": {"W 5d": {"electrons_per_atom": 4.8, "centre_eV": -2.97, "lower_mark_eV": -5.6, "upper_mark_eV": -0.5}, "Pd 4d": {"electrons_per_atom": 9.3, "centre_eV": -2.62, "lower_mark_eV": -5.2, "upper_mark_eV": -0.7}, "Au 5d": {"electrons_per_atom": 9.7, "centre_eV": -4.13, "lower_mark_eV": -5.9, "upper_mark_eV": -1.6}}, "states_at_the_fermi_level_per_eV_per_atom": 0.48, "mean_states_per_eV_per_atom_in_ranges_from_the_fermi_level": {"−1.5 to 0 eV": 1.32, "−0.3 to 0 eV": 0.58, "0 to 0.3 eV": 0.5, "0 to 1.5 eV": 0.39}, "shares_at_the_fermi_level_percent": {"Pd 4d": 49, "W 5d": 19, "Au 5d": 11, "the rest": 21}, "states_at_the_fermi_level_per_eV_per_atom_of_its_element": {"W 5d": 0.92, "Pd 4d": 0.47, "Au 5d": 0.13}}, "ground_state": {"method": "r²SCAN", "program": "our DFT code", "energy_above_hull_meV_per_atom": 22, "magnetic_order": "none"}, "notes_on_the_results": {"notes": ["Within 1.5 eV of the Fermi level the density of states, per eV and atom and averaged over about 0.1 eV, is highest (1.78) at −1.10 eV. Within 1.5 eV of the Fermi level it is lowest (0.33) at +1.00 eV."]}, "run_times": {"this_property": ["Our DFT code, r²SCAN single point with density of states (10 atoms, 507 k-points, 2,116-point k-mesh for the density of states): 22 s on 16 vCPUs (AMD EPYC)."]}}